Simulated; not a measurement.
{"property": "migration barrier of a dopant or an impurity", "host": "ZnTe", "host_structure": "zinc-blende", "guest": "N", "defect": "interstitial N", "charge": -1, "unpaired_electrons": 0, "choice_of_charge": "A rough first look in r²SCAN tried the charges +3, +1, 0 and −1. This one was taken as the lowest of those over part of the gap. It needn't be the stable one at a given Fermi level.", "definition": "The highest point of the lowest path that was found on which the guest can travel without end in at least one direction, counted from the defect's lowest form (a form is a relaxed local minimum), at a fixed charge and spin. As for diffusion in equilibrium, the path needn't pass through that form, though a guest that starts there has to get out of it first. The guest may take a host atom's site while that atom stays beside it (within 3.3 Å for the lowest form, unless the path has a lower one, and about 4.7 Å on the way, or 0.3 Å more in the larger cell). It leaves out the energy to form the defect, and any trapping at others.", "method": "Plane-wave PAW DFT in our DFT code, on the host's r²SCAN lattice, with the supercell fixed and all atoms free. Forms were relaxed from many starts and joined by climbing-image elastic bands, in r²SCAN at 420 eV, in 64 sites with 2×2×2 k-points. The search then went on from its low forms and hops in 128 sites with one mean-value k-point. In all it took 107 relaxations and 86 bands in r²SCAN. r²SCAN's barrier is from single points on the deciding structures, at 520 eV with 2×2×2 k-points. HSE06's adds to each of those the change from r²SCAN to HSE06 in the 64-site cell, where both relaxed the forms and the bands. HSE06 had no search of its own. The barrier has no spin polarisation. Single points at 420 eV, with the searches' k-points, then tested the lowest form and the highest saddle against r²SCAN's triplet and, if that lay under 2.5 eV above, against a start with opposite spins. Warnings about magnetism can come from those. A charged cell has a uniform background, and no correction, which would nearly cancel in a barrier. There is no zero-point, thermal, spin–orbit or added dispersion term.", "known_errors": "Against measured barriers of interstitials, r²SCAN missed 13 in covalent semiconductors, mostly silicon, by 0.11 eV on average (at worst 0.75 too low); 5 of H, Li and He in TiO₂, SnO₂ and In₂O₃ by 0.42 eV on average (at worst 1.15 too low); and 10 loosely measured ones, most in nitrides, by 0.43 eV on average (at worst 1.15 too low). HSE06 did about as well. None was of a halogen or in HfO₂, ZrO₂ or Al₂O₃, and a measured barrier can include trapping or be along a harder direction. The search can miss a lower form or path. A second one, with other random starts and twice the effort, moved 3 of 97 barriers by over 0.1 eV. VASP, on the same structures, came within 0.02 eV of 18 r²SCAN barriers of closed-shell defects in hosts with a gap, on average, and 0.11 at worst.", "doubts": ["Some of these results are doubtful; see the notes after them."], "migration_barrier_eV": {"r2SCAN": 0.8, "HSE06": 0.92}, "r2SCAN_barrier_is_for_travel": "in all three dimensions", "directions": {"about": "These are r²SCAN's as relaxed, and those by extent count from form A. Directions and planes are in the conventional cell, and stand for their equivalents, which together may span more dimensions than one path does. All but the lowest had a lighter search, and so are upper bounds.", "r2SCAN_barriers_by_extent_of_travel_eV": {"in all three dimensions": 0.67}}, "path": {"about": "Structures and energies here are r²SCAN's as relaxed, before the final single points, and energies count from form A. A letter stands for all of a form's copies by symmetry, and a hop may be taken either way. Up to five of the lowest forms are listed, with those on the path. Other atoms than those named may lie well off their sites. A hop's end can differ from its form's energy, since with few k-points the copies do, and since nearly alike structures count as one form.", "forms": {"A": {"r2SCAN_energy_eV": 0.0, "is": "N between the sites. Nearest to the guest are 2 Zn at 1.88 Å and 1 Te at 2.02 Å."}, "B": {"r2SCAN_energy_eV": 0.08, "is": "N between the sites. Nearest to the guest are 2 Zn at 1.89 to 1.92 Å and 1 Te at 1.98 Å."}, "C": {"r2SCAN_energy_eV": 0.08, "is": "N between the sites. Nearest to the guest are 2 Zn at 1.88 Å and 1 Te at 2.02 Å."}, "D": {"r2SCAN_energy_eV": 0.14, "is": "N between the sites. Nearest to the guest are 2 Zn at 1.89 to 1.92 Å and 1 Te at 1.97 Å."}, "E": {"r2SCAN_energy_eV": 0.28, "is": "N between the sites. Nearest to the guest are 2 Zn at 1.91 to 1.94 Å and 1 Te at 1.98 Å."}, "F": {"r2SCAN_energy_eV": 0.29, "is": "N between the sites. Nearest to the guest are 3 Zn at 1.96 to 2.06 Å and 1 Te at 2.04 Å."}, "G": {"r2SCAN_energy_eV": 0.34, "is": "N 0.9 Å from a site of Te, with a displaced Te atom 2.2 Å from it. Nearest to the guest are 3 Zn at 1.94 to 2.00 Å and 1 Te at 2.17 Å."}}, "hops": [{"hop": 1, "between": ["A", "G"], "largest_moves": "Zn by 0.9 Å and N by 0.7 Å", "r2SCAN_energies_along_it_eV": [0.08, 0.15, 0.26, 0.47, 0.34]}, {"hop": 2, "between": ["A", "B"], "largest_moves": "N by 1.4 Å", "r2SCAN_energies_along_it_eV": [0.0, 0.13, 0.67, 0.37, 0.12, 0.08], "is_the_highest": true}, {"hop": 3, "between": ["B", "F"], "largest_moves": "Zn by 1.4 Å and N by 0.7 Å", "r2SCAN_energies_along_it_eV": [0.08, 0.14, 0.33, 0.24, 0.21]}, {"hop": 4, "between": ["A", "A"], "largest_moves": "Te by 1.0 Å, N by 0.9 Å, Zn by 0.9 Å and Zn by 0.8 Å", "r2SCAN_energies_along_it_eV": [0.08, 0.1, 0.17, 0.1, 0.08, 0.09, 0.09]}], "a_sequence_of_hops_that_repeats": [1, 1, 2, 3, 3, 2, 4], "at_the_highest_saddle": "Nearest to the guest are 2 Zn at 1.88 to 1.94 Å."}, "r2SCAN_as_relaxed_by_sites_in_the_supercell_eV": {"64": 0.81, "128": 0.67, "64, for the larger cell's form and saddle": 0.81}, "structures": {"about": "The cells are the host's r²SCAN ones. The atoms are those within 4.5 Å of the guest, in Å from it, as r²SCAN relaxed them. The saddle needn't lie beside the lowest form.", "space_group": "F-43m (216)", "conventional_cell_ang": [[6.114, 0.0, 0.0], [0.0, 6.114, 0.0], [0.0, 0.0, 6.114]], "supercell_ang": [[0.0, 12.227, 12.227], [12.227, 0.0, 12.227], [12.227, 12.227, 0.0]], "lowest_form": ["N 0.00 0.00 0.00", "Zn 1.55 0.42 0.97", "Zn -0.84 1.00 -1.35", "Te -0.27 -1.81 -0.87", "Te 0.10 1.95 2.64", "Zn -1.47 -3.01 1.05", "Te -3.04 1.97 -0.42", "Te 3.21 1.88 -0.51", "Zn -1.47 3.43 1.13", "Zn 1.74 -2.90 -2.03", "Te -2.87 -1.26 2.51", "Te 0.15 1.88 -3.56", "Te 3.05 -1.20 2.47", "Zn -1.39 0.32 4.05", "Zn 1.70 3.41 -2.04"], "highest_saddle": ["N 0.00 0.00 0.00", "Zn 1.86 -0.21 0.15", "Zn -0.76 0.56 -1.69", "Te -0.10 1.51 1.85", "Te -0.17 -2.02 -1.41", "Zn -1.63 3.09 0.45", "Te -3.11 1.53 -1.10", "Zn -1.51 -3.30 0.36", "Zn -1.49 -0.07 3.38", "Te 3.27 1.47 -1.25", "Te -2.97 -1.66 1.86", "Te 3.12 -1.67 1.87", "Te 0.05 1.38 -4.09", "Zn 1.62 2.97 -2.70"]}, "notes_on_the_results": {"doubts": ["The final single points moved r²SCAN's barrier by +0.13 eV, so it depends on the k-points, or on which electronic state a run finds."]}, "warnings_in_any_run_including_those_set_aside": {"cutoff_below_recommended": "The cutoff of 420 eV is below the recommended 500 eV.", "neb_end_point": "The last end point is at least 0.299 eV higher than another geometry on the same side of the energy maximum, so the barrier from this end point is underestimated.", "lost_moment": "An atom or the cell lost its initial magnetic moment."}, "run_times": ["a first look at one charge, with several r²SCAN relaxations side by side, in our DFT code (65 atoms): 2,003 s on 16 vCPUs (AMD EPYC).", "a stretch of the search, which is many r²SCAN relaxations and elastic bands, in our DFT code, 9 runs (65 to 129 atoms): 2,524 to 6,619 s each on 16 vCPUs (AMD EPYC).", "r²SCAN single point, in our DFT code, 2 runs (65 atoms): 91 to 96 s each on 16 vCPUs (AMD EPYC).", "r²SCAN single point, at the higher cutoff and on the finer mesh, in our DFT code, 7 runs (129 atoms): 224 to 274 s each on 16 vCPUs (AMD EPYC).", "relaxations in r²SCAN and then in HSE06, in our DFT code, 3 runs (65 atoms): 355 to 602 s each on 16 vCPUs (AMD EPYC).", "elastic bands in r²SCAN and then in HSE06, with their ends' relaxations, in our DFT code, 4 runs (65 atoms): 954 to 1,188 s each on 32 vCPUs (AMD EPYC).", "HSE06 single point, in our DFT code (65 atoms): 324 s on 16 vCPUs (AMD EPYC).", "r²SCAN single points that test a closed shell against spin-polarised states, in our DFT code (129 atoms): 521 s on 16 vCPUs (AMD EPYC).", "r²SCAN and HSE06 single points that test a closed shell against spin-polarised states, in our DFT code, 2 runs (65 atoms): 2,507 to 2,639 s each on 16 vCPUs (AMD EPYC)."]}